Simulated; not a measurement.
{"formula": "In3AsSe6", "space_group": "P-1", "property": "point defect", "of": {"defect": "In vacancy", "site": ["In", "2i", 0.2369, 0.6769, 0.2775]}, "method": {"name": "HSE06 supercell at one k-point, with the atoms held where r²SCAN+rVV10 left them after a search in PBEsol, and corrected for its size", "program": "VASP 6.6.1, with our DFT code for the band gap and the permittivities, and pydefect 0.10.1 for the correction", "known_error": "This sort of defect wasn't checked systematically, but donors' levels deeper than 0.1 eV were 0.3 eV from measured ones on average, and anion vacancies' 0.5 eV."}, "notes": ["Charges from +1 to −3 were calculated, in a supercell of 60 atoms whose images lie 12.1 Å apart. There, at one mean-value k-point, away from Γ, VASP relaxed 33 defect structures with PBEsol, and then, with r²SCAN+rVV10, the best at each charge that the defect held. A relaxation stops, often at its first step in the second functional, once it is predicted to gain under 4 meV more in the first or 8 meV in the second, and that gain is counted. One that runs out of steps may have up to 50 meV left. The size correction (after Kumagai and Oba) uses a static permittivity of 13.2 to 18.9 by axis. Of three sites it is on the one that is lowest at a charge of −3, by 0.09 and 0.26 eV in PBEsol. Its other charges were started only there, and on another site its levels may differ."], "caution": "Some of these results are doubtful; see the notes after them.", "values": {"host_band_gap_eV": 1.41, "stable_charges": null, "transition_levels": [{"charges": "+1/-1", "above_valence_band_eV": null, "below_conduction_band_eV": null}, {"charges": "-1/-3", "above_valence_band_eV": 1.18, "below_conduction_band_eV": 0.24}]}, "structure": {"cell": {"a": 4.043, "b": 11.41, "c": 12.851, "alpha": 108.5, "beta": 92.4, "gamma": 102.27}, "sites": [["In", "2i", 0.0411, 0.1721, 0.1185], ["In", "2i", 0.2369, 0.6769, 0.2775], ["In", "2i", 0.347, 0.6409, 0.6429], ["As", "2i", 0.1261, 0.0899, 0.7663], ["Se", "2i", 0.0459, 0.192, 0.3383], ["Se", "2i", 0.2651, 0.5461, 0.4054], ["Se", "2i", 0.2572, 0.9506, 0.0939], ["Se", "2i", 0.2898, 0.3358, 0.8579], ["Se", "2i", 0.2704, 0.9144, 0.3806], ["Se", "2i", 0.3694, 0.6657, 0.8599]], "relaxed_in": "r²SCAN+rVV10", "starting_structure": "a calculated one from the Alexandria database"}, "ground_state": {"method": "r²SCAN+rVV10", "program": "our DFT code", "energy_above_hull_meV_per_atom": 35, "magnetic_order": "none"}, "notes_on_the_results": {"notes": ["VASP then ran HSE06 on five of the defect's structures and on the perfect cell, with the atoms held. Those are the states that were stable in r²SCAN or might become so, and the hybrid hasn't tested any other charge. The valence-band top is the perfect cell's highest level, moved by r²SCAN's step from its k-point to the true top, and the gap of 1.4 eV is HSE06's by our DFT code.", "As the Fermi level rises through the gap, the defect's charge seems to go from +1 to −1, then −3. (+1/−1) isn't settled: at a charge of 0, its hole might trap itself in so polar a crystal, and no distortion that would trap it was calculated. Whatever that state's energy, the charges +1 and −1 cross 0.43 eV above the valence-band top and 0.99 eV below the conduction-band bottom, so the acceptor level is at least that deep. The charge of +1 may not be stable at all, since the state at a charge of 0 may lie lower. (−1/−3) lies 1.18 eV above the valence-band top and 0.24 eV below the conduction-band bottom. It takes more than one electron at once (negative U), and there the charge −2 lies 0.39 eV higher.", "Counting from the valence-band top, the study from r²SCAN+rVV10's energies, in the same gap, has (+1/−1) unsettled at 0.32 eV; (−1/−3) at 1.05 eV.", "At a charge of −3, its 4 nearest Se (at first 2.56 to 2.64 Å away) move about 0.1 Å inwards. At a charge of −1, its 4 nearest Se (at first 2.56 to 2.64 Å away) move by up to 0.1 Å outwards and 0.7 Å inwards, and two Se have formed a bond of 2.37 Å. At a charge of +1, one Se atom nearby moves 2.8 Å, into the empty site, and then has 3 Se at 2.41 to 2.87 Å.", "At a charge of −1 or above, the vacancy's holes can bond the anions around it in many ways. So further starting structures brought those anions together, or moved one towards the empty site. The most promising new structures, if any, were also relaxed in r²SCAN+rVV10, and count where it finds them clearly lower. A still lower one isn't ruled out. That near the conduction-band bottom, and at so high a charge, (−1/−3) may not lie in the gap at all, given the error of the correction for the cell's size.", "These further numbers aren't settled. By HSE06's own states, at +1, 0, −1, −2 and −3, (0/−1) lies 0.20 eV inside the valence band.", "No charge more positive than +1 was calculated, though one was stable low in the gap for most such vacancies that we took further, so a level may be missing. At a charge of +1 it has in effect become Se on In's site beside a vacancy of Se. No barrier to that change was calculated, so a plain vacancy may persist, with other levels. Only the nearest neighbours are listed, so longer bonds may be left out.", "The remaining notes are on the crystal's structure and ground state.", "The crystal's relaxation moved far from the starting structure.", "The crystal's strongest bonds, judged by their lengths, formed layers before its relaxation, and now form a three-dimensional network.", "At its size, the gap in r²SCAN+rVV10 is typically 20 to 40% too narrow, by our tests, and can be under half the real one."]}, "run_times": {"this_property": ["Our DFT code, r²SCAN single point, 2 runs (20 atoms): 23 s (20 k-points) and 40 s (90 k-points) on 4 vCPUs.", "Our DFT code, r²SCAN single point with band energies, 3 runs (20 atoms, 20 k-points): from 16 s (bands at 30 k-points) to 25 s (bands at 75 k-points) on 16 vCPUs, summing to 66 s.", "Our DFT code, r²SCAN single point with band energies, 2 runs (20 atoms): 33 s (48 k-points, bands at 4 k-points) and 1.9 min (20 k-points, bands at 61 k-points) on 4 vCPUs.", "Our DFT code, HSE06 single point with band energies (20 atoms, 24 k-points, bands at 6 k-points): 3.7 min on 32 vCPUs (AMD EPYC).", "Our DFT code, r²SCAN DFPT Γ-point phonons, permittivity and Born charges with their ground state (20 atoms, 32 k-points, further k-points of its own for the field's response): 5.3 min on 16 vCPUs (Intel Xeon).", "pydefect, finite-size charge corrections, 48 runs: 2 to 5 s each on 4 vCPUs, summing to 1.9 min.", "Its runs, timed or not, include those on the perfect crystal, and the semilocal search for the defect's structures."]}}